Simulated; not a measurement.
{"formula": "Sr2La2Cr3MoO12", "space_group": "C2/m", "property": "surface energy and band edges", "of": {"face": "(1 1 0)", "terminations": ["Cr, with Sr at 0.57 Å beneath it as cut", "Sr, with 3 O at 0.14 Å beneath it as cut"]}, "method": {"name": "r²SCAN+U (U = 1 eV on Cr and 2.7 eV on Mo) on a slab", "program": "dft"}, "notes": ["The slab's two sides differ, so its energy and stress are their means, and any pair of numbers is in the order of the terminations.", "The slab is bare and stoichiometric. A learned potential (PET-OMat) chose its cut and starting positions, from which r²SCAN+U relaxed it, with its middle held.", "The remaining notes are on the crystal's structure and ground state.", "The gap in r²SCAN+U may be too narrow, but a U on Mo or W can also open a gap in a crystal that is really a metal.", "r²SCAN+U can choose the wrong magnetic order, or give one to a crystal that really has none."], "caution": "Some of these results are doubtful; see the notes after them.", "values": {"mean_surface_energy_J_per_m2": null, "ionisation_energy_eV": null, "electron_affinity_eV": null}, "structure": {"cell": {"a": 9.51, "b": 5.531, "c": 9.539, "beta": 108.16}, "sites": [["Sr", "4i", 0.1213, 0, 0.3649], ["La", "4i", 0.3765, 0, 0.1199], ["Cr", "2a", 0, 0, 0], ["Cr", "4i", 0.2516, 0, 0.7529], ["Mo", "2d", 0, 0.5, 0.5], ["O", "4i", 0.1584, 0, 0.9074], ["O", "4i", 0.352, 0, 0.5952], ["O", "8j", 0.1059, 0.2566, 0.1371], ["O", "8j", 0.1128, 0.2545, 0.6454]], "relaxed_in": "r²SCAN+U (U = 1 eV on Cr and 2.7 eV on Mo)", "starting_structure": "a calculated one from the Materials Project", "slab": {"atoms": 100, "thickness_A": 23.6, "surface_cell": {"a": 5.5, "b": 9.54, "gamma": 105.6}}}, "ground_state": {"method": "r²SCAN+U", "program": "dft", "energy_above_hull_meV_per_atom": 6, "magnetic_order": "ferrimagnetic"}, "notes_on_the_results": {"notes": ["The slab, or the cell that it's set against, may not have kept the crystal's state of spins and orbitals, since the slab has under a quarter of that cell's gap. So its figures are unreliable, and none is given as a value.", "The cut breaks 19.8 Sr–O (2.56 to 3.08 Å), 9.9 Cr–O (1.97 to 1.98 Å) and 7.9 La–O (2.79 to 2.99 Å) bonds per nm², for the two new faces together.", "In the slab's middle, the orbitals that have a U started from the crystal's own filling. Near its faces they went on from a thinner slab's, which had started from that too. The free atoms were slightly shaken. Some or all of the outer Cr and Mo ions ended in another filling than the crystal's. The outer ions' other fillings weren't searched, and one may lie lower."], "on_the_method": {"known_error": "None applies, since it gives no value."}}, "run_times": {"this_property": ["The learned potential PET-OMat, first guess at the structure, which DFT may not use (20 atoms): 11 s on 4 vCPUs (AMD EPYC).", "The learned potential PET-OMat, screening and relaxations of candidate slabs, 3 runs (at most 96 atoms): from 1.9 min (1 face) to 5.2 min (15 faces) on 16 vCPUs, summing to 10 min.", "r²SCAN+U relaxation in a fixed cell, 12 runs (spin-polarised): from 41 s (20 atoms, 72 k-points, 6 steps) to 11 min (120 atoms, 8 k-points, cell with vacuum, 7 steps) on 16 vCPUs (AMD EPYC), summing to 52 min.", "r²SCAN+U relaxation in a fixed cell (100 atoms, 28 k-points, spin-polarised, cell with vacuum, 10 steps): 20 min on 32 vCPUs (AMD EPYC).", "r²SCAN+U single point, 22 runs (spin-polarised): from 19 s (20 atoms, 72 k-points) to 22 min (120 atoms, 12 k-points, cell with vacuum) on 16 vCPUs, summing to 1.7 h.", "r²SCAN+U single point (20 atoms, 48 k-points, spin-polarised): 24 s on 4 vCPUs (AMD EPYC).", "r²SCAN+U single point, 4 runs (60 k-points, spin-polarised, cell with vacuum): from 11 min to 70 min (both of those: 100 atoms) on 32 vCPUs, summing to 2.6 h.", "r²SCAN+U single point with band energies, 2 runs (120 atoms, 12 k-points, bands at 22 k-points, spin-polarised, cell with vacuum): 11 to 13 min each on 16 vCPUs (AMD EPYC).", "r²SCAN+U single point with band energies (20 atoms, 36 k-points, bands at 1 k-point, spin-polarised): 20 s on 4 vCPUs (AMD EPYC).", "HSE06 single point with band energies, 2 runs (20 atoms, 36 k-points, bands at 2 k-points, spin-polarised): 61 to 63 s each on 16 vCPUs (AMD EPYC).", "PBEsol+U single point, 2 runs (20 atoms, 15 k-points, spin-polarised): 10 to 15 s each on 4 vCPUs (AMD EPYC).", "PBEsol+U search for the lowest filling of the orbitals (20 atoms, 15 k-points, spin-polarised, light settings): 93 s on 4 vCPUs (AMD EPYC).", "HSE06 single point, 2 runs (80 atoms, 6 k-points, spin-polarised, cell with vacuum): 2.3 to 3.7 h each on 32 vCPUs (Intel Xeon).", "HSE06 single point, unfinished (60 atoms, 12 k-points, spin-polarised, cell with vacuum): 10 h on 16 vCPUs (AMD EPYC).", "Together these used 499 vCPU-hours.", "These runs were for 6 cuts of its faces together."]}}